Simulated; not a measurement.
{"formula": "BaPd(PO4)2", "space_group": "C2/m", "property": "Seebeck coefficient against doping and temperature", "of": {"carriers": "electrons"}, "method": {"name": "Boltzmann equation at a constant relaxation time, on HSE06's bands with spin–orbit coupling, as our own script fitted them to its levels and r²SCAN's", "program": "The DFT code and BoltzTraP2 26.3.1", "known_error": "In our only tests with gaps over 1 eV in r²SCAN, on three oxides and TiCoSb, whose gaps reach 2.2 eV, it fell short of all 14 measured coefficients, typically by a third."}, "notes": ["BoltzTraP2 interpolated the bands from 247 k-points that symmetry leaves distinct, and misses further points near the edges by about 1 meV.", "Each mass is that of one parabolic band with as many electrons and the same conductivity or Seebeck coefficient.", "While one sign of carrier conducts, the coefficient depends on how the relaxation time changes with energy, and not on its length. The second set of values has scattering in proportion to the density of states, which in doped crystals missed measurements by more, nearly always falling short, and sometimes had the wrong sign.", "The highest power factor is sought among the dopings of 10¹⁷ to 10²¹ per cm³ that give the coefficient the carriers' own sign, and leave the Fermi level within 0.5 eV of the gap.", "Doping only moves the Fermi level in the static crystal's bands, which is crude at 10²¹ per cm³. Phonon drag and polarons are left out, and whether the crystal can be so doped or so heated isn't calculated.", "The remaining notes are on the crystal's structure and ground state.", "In our tests on compounds of Rh, Ir, Pd, Pt or Au with oxygen or a halogen, the gap in r²SCAN was typically 30 to 50% narrower than HSE06's, which may itself be too wide."], "caution": "Some of these results are doubtful; see the notes after them.", "values": {"net_doping_per_cm3": [1e+18, 1e+19, 1e+20, 1e+21], "seebeck_coefficient_microvolt_per_K": {"300 K": [-681, -483, -288, -114], "600 K": [-752, -554, -356, -160], "900 K": [-781, -582, -384, -184]}, "seebeck_coefficient_with_scattering_by_density_of_states_microvolt_per_K": {"300 K": [-624, -427, -237, -112], "600 K": [-737, -539, -343, -162], "900 K": [-773, -575, -377, -180]}, "seebeck_coefficient_by_axis_microvolt_per_K": {"best conducting": {"300 K": [-696, -498, -303, -125], "600 K": [-763, -564, -366, -167], "900 K": [-786, -588, -389, -187]}, "second": {"300 K": [-628, -429, -232, -35], "600 K": [-682, -483, -285, -85], "900 K": [-723, -525, -327, -137]}, "third": {"300 K": [-635, -437, -240, -44], "600 K": [-700, -502, -304, -117], "900 K": [-763, -565, -367, -180]}}, "conductivity_over_relaxation_time_1e18_per_ohm_m_s": {"300 K": [0.016, 0.15, 1.5, 13], "600 K": [0.013, 0.13, 1.3, 12], "900 K": [0.012, 0.12, 1.2, 11]}, "conductivity_over_relaxation_time_by_axis_1e18_per_ohm_m_s": {"best conducting": {"300 K": [0.036, 0.36, 3.6, 35], "600 K": [0.034, 0.34, 3.4, 34], "900 K": [0.032, 0.32, 3.2, 31]}, "second": {"300 K": [0.0089, 0.089, 0.83, 4.4], "600 K": [0.0046, 0.045, 0.44, 2.9], "900 K": [0.003, 0.03, 0.29, 2.2]}, "third": {"300 K": [0.0017, 0.017, 0.16, 0.9], "600 K": [0.00093, 0.0092, 0.089, 0.63], "900 K": [0.00071, 0.007, 0.069, 0.58]}}, "fermi_level_above_the_conduction_band_bottom_eV": {"300 K": [-0.14, -0.08, -0.02, 0.07], "600 K": [-0.34, -0.22, -0.1, 0.05], "900 K": [-0.55, -0.37, -0.19, 0.01]}, "conductivity_mass_in_electron_masses": {"300 K": [1.8, 1.8, 1.8, 2.1], "600 K": [2.1, 2.1, 2.1, 2.3], "900 K": [2.3, 2.3, 2.4, 2.5]}, "seebeck_mass_in_electron_masses": {"300 K": [4.3, 4.3, 4.3, 4.2], "600 K": [3.7, 3.7, 3.7, 3.4], "900 K": [3.1, 3.1, 3.1, 2.8]}, "highest_power_factor_over_relaxation_time_1e10_W_per_m_K2_s": {"300 K": 19, "600 K": 32, "900 K": 38}, "doping_at_that_power_factor_per_cm3": {"300 K": 5e+20, "600 K": 8e+20, "900 K": 1e+21}, "seebeck_coefficient_at_that_power_factor_microvolt_per_K": {"300 K": -157, "600 K": -180, "900 K": -187}, "gap_of_these_bands_eV": 2.62}, "structure": {"cell": {"a": 7.972, "b": 5.216, "c": 7.779, "beta": 95.59}, "sites": [["Ba", "2a", 0, 0, 0], ["Pd", "2c", 0, 0, 0.5], ["P", "4i", 0.3747, 0, 0.6963], ["O", "4i", 0.2471, 0, 0.5371], ["O", "4i", 0.3152, 0, 0.8753], ["O", "8j", 0.0098, 0.2577, 0.3118]], "relaxed_in": "r²SCAN", "starting_structure": "a calculated one from the Open Quantum Materials Database"}, "ground_state": {"method": "r²SCAN", "program": "dft", "energy_above_hull_meV_per_atom": 2, "magnetic_order": "none"}, "notes_on_the_results": {"notes": ["The bands are r²SCAN's, corrected by a fit to HSE06's own levels at 50 k-points. Near the edges the fit misses a point that is left out of it by about 6 meV, on average.", "The bands have a gap of 2.62 eV, against a gap of 1.30 eV in r²SCAN with spin–orbit coupling.", "Within 0.3 eV of their bottom, the conduction bands have minima at the zone-boundary point k = (0.5, 0.5, 0) (2 valleys) and at Γ (one valley, 0.23 eV higher). Here k is in the reciprocal axes of the conventional cell. Valleys with a barrier of under 15 meV between them count as one.", "The values without an axis are for grains of all orientations side by side. In so low a symmetry the axes are the conductivity's principal ones, which are found anew at each doping and temperature. It can conduct under 5% as well along the third as it does at best, so the coefficient there is of little use."]}, "run_times": {"this_property": ["r²SCAN+SOC single point with band energies, 5 runs (12 atoms, 64 k-points): from 6 s (bands at 12 k-points) to 19 s (bands at 97 k-points) on 16 vCPUs (AMD EPYC), summing to 60 s.", "Gaussian-process model of a hybrid's correction to the bands, 3 runs: 1 to 2 s each on 4 vCPUs (AMD EPYC), summing to 4 s.", "HSE06+SOC single point with band energies, 2 runs (12 atoms, 30 k-points, light settings): 97 s (bands at 21 k-points) and 1.9 min (bands at 17 k-points) on 16 vCPUs (Intel Xeon).", "BoltzTraP2, band interpolation and Boltzmann transport (12 atoms, 8 bands, 247 irreducible k-points): 4 s on 4 vCPUs (AMD EPYC).", "BoltzTraP2, band interpolation and search for valleys (12 atoms, 8 bands, 247 irreducible k-points): 2 s on 4 vCPUs (AMD EPYC).", "Together these used 73 vCPU-minutes."]}}